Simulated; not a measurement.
{"formula": "CaRuO3", "space_group": "Cmcm", "property": "magnetic ground state among collinear orders", "method": {"name": "r²SCAN", "program": "dft", "known_error": "On insulators without a U in our tests, it told rightly whether a magnet has a net moment or is an antiferromagnet in 124 of 135, missed measured ordered moments by 0.4 μB on average, and gave an order to 9 of 22 that really have none. Its competing phases and elements may have used one too. Put on one zero, their energies agreed within 0.13 meV per atom in nine of ten, but about one magnetic run in fifty ended in another state."}, "notes": ["The moments are spins alone, and a site's is that within a sphere whose radius is about 0.4 of its atom's shortest bond. That holds only a third to three quarters of a 4d or 5d ion's spin."], "caution": "Some of these results are doubtful; see the notes after them.", "values": {"magnetic_order": "antiferromagnetic", "kind_of_order_is_decided_in_this_method": true, "net_moment_μB_per_formula_unit": 0.0, "site_moments_μB": {"Ru": [1.05, -1.05]}, "list_of_orders": [{"order": "the ground state's order (spins opposed in all of the Ru–Ru pairs at 3.09 Å, all at 3.65 Å and half at 5.19 Å)", "energy_meV_per_magnetic_atom": -59}, {"order": "spins opposed in half of the Ru–Ru pairs at 3.09 Å, all at 3.65 Å and 3/4 at 5.19 Å", "energy_meV_per_magnetic_atom": -45}, {"order": "spins opposed in half of the Ru–Ru pairs at 3.09 Å, all at 3.65 Å and 1/4 at 5.19 Å", "energy_meV_per_magnetic_atom": -45}, {"order": "spins opposed in all of the Ru–Ru pairs at 3.09 Å, half at 3.65 Å and half at 5.19 Å", "energy_meV_per_magnetic_atom": -43}, {"order": "parallel spins", "energy_meV_per_magnetic_atom": 0}]}, "structure": {"cell": {"a": 3.132, "b": 9.772, "c": 7.289}, "sites": [["Ca", "4c", 0, 0.2499, 0.25], ["Ru", "4a", 0, 0, 0], ["O", "4c", 0, 0.929, 0.25], ["O", "8f", 0, 0.3728, 0.5514]], "relaxed_in": "r²SCAN", "starting_structure": "a calculated one from the Alexandria database"}, "ground_state": {"method": "r²SCAN", "program": "dft", "energy_above_hull_meV_per_atom": 0}, "notes_on_the_results": {"notes": ["By their coarse meshes of k-points, the list's energies can be several meV off.", "Spins are opposed in all of the Ru–Ru pairs at 3.13 Å and in all at 3.64 Å. The spins form alternating (112) layers, 2.3 Å apart.", "This is the lowest state found from 12 collinear starts. The list's distances and energies, per Ru, are from rougher runs with fewer k-points, on the structure relaxed from parallel spins. With the two compared states relaxed and with the full k-points, this state lies 81 meV per Ru below parallel spins. The list leaves out further states, from −41 up. In the list, the state at 0 is a metal.", "Without a U, the gap in r²SCAN of a compound with moments on an open d shell can be several times too narrow.", "The ground state leaves out spin–orbit coupling, which is strong on Ru, and can change or remove the moments, and with them the order and any gap."]}}